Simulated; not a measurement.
{"material": "amorphous SiO₂/largely crystalline HfO₂ with an oxide layer of Zr, at 10.9×10¹⁴ cations/cm²", "family": "thinner and thicker dipole layers between amorphous silica and largely crystalline hafnia", "design": {"dopant": "Zr", "codopant": null, "share": 50, "cations": 12}, "added_cations_1e14_per_cm2": {"Zr": 10.88}, "method": "Learned potentials made this structure. NEP89 quenched the two films, and PET-MAD relaxed them, and then, with every mass set to 25 u, melted the middle of the stack at 5000 K, held it at 3200 K for 4.5 ps, cooled it to 1400 K in 9 ps and then to 100 K, and relaxed it. r²SCAN at 500 eV (PAW, Γ point, dipole correction) then relaxed it for up to 12 steps, towards 0.12 eV/Å. Atoms tagged 0 stayed where the potentials put them, and those tagged 2 moved as one body. The undoped stacks' and crystalline oxides' values were calculated beforehand in the DFT code, with the same PAW files. A threshold shift is the vacuum step of a blank, which is the same stack with a layer of HfO₂, less this stack's. The blank's layer has as many cations as this one. What HSE06 adds to the blank is taken from a blank with eight. No cell was tested for whether bonds still join the silica to the hafnia.", "check_against_measurements": "At this dose the method failed its check. With La, Al and Y, mean shifts from the blank were 0.37 V off, where predicting no shift gives 0.29, though the three came out in the measured order. From the stack with no layer, which wasn't the check's zero, they were 0.20 V off. The measured values were interpolated or scaled from other doses, and the other elements and quantities are unchecked at this one. No measured shift was compared for Zr.", "limits": "There is no silicon channel, gate metal or fixed charge, and the layer was put at the interface by hand. The potentials have no explicit long-range electrostatics. PET-MAD's energies favour large dipoles more than r²SCAN's do, so it probably exaggerates differences between layers. The slab's free faces can set its gap. The melt's height is fixed by an assumed volume for each oxide, which the added thickness mostly repeats.", "note": "This is one small glass. Its step scatters from glass to glass by 0.6 to 1.2 V, depending on the layer, so only the mean of many is a prediction. A state's shares are as the DFT code divides it among the atoms, and another division would give other shares.", "zero_of_the_shifts": "The blank only adds HfO₂ to HfO₂, which should shift nothing, yet its vacuum step lies 0.41 ± 0.05 V from that of the stack with no layer, for an unknown cause. So the zero of these shifts is unsure by about that much, and those from the blank were mostly more negative than the measured ones. This layer's mean shift is negative from the blank and positive from the stack with no layer, so the calculation doesn't show which way it moves a threshold.", "threshold_shift_of_all_cells_V": {"mean": -0.118, "standard_error": 0.066, "cells": 128, "mean_from_the_stack_with_no_layer": 0.292}, "r2SCAN": {"vacuum_step_hafnia_less_silica_eV": -1.277, "slab_gap_eV": 4.025, "highest_filled_state_shares": {"O": 0.94, "Si": 0.0, "Hf": 0.01, "Zr": 0.05}, "lowest_empty_state_shares": {"O": 0.31, "Si": 0.01, "Hf": 0.05, "Zr": 0.63}, "threshold_shift_V": -0.248, "largest_force_left_eV_per_angstrom": 0.104, "dopants": {"Zr": {"effective_coordination_number": 5.26, "oxygen_bond_angstrom": 2.076, "share_of_its_oxygens_on_Si": 0.34, "share_of_its_oxygens_on_Hf": 0.44}}, "Si_O_Si_bridges": 41, "oxygens_on_one_Si": 14, "O_O_bonds": 0}, "structure_from_the_learned_potentials": {"cell_angstrom": [10.5, 10.5, 30.0], "elements": "O O Si Si O O O O O Si O O O Si Si Si O O Si O Si O O Si O Si O Si O O O O O O O Si Si O Si O Si Si Si O O O Si Si O Si O O O O Si O O Si O O O O O O Si O O O O O Si O Hf O O O O Hf Hf Hf O O O O O Hf O Hf O Hf O O O O Hf Hf O O Hf O O O Hf Hf Hf O O O O Hf O O Hf O O Hf Hf O O O O O O O O Hf O Hf O O O O Hf O O O Hf Hf O Hf O O Hf O O Zr O Zr O Zr O O Zr Zr Zr O O O Zr O O O O Zr O Zr O O O O O Zr Zr Zr O O O O O O", "tags": "010111000101001111101011001110110110000000100001010000011011101101010011221212221111212121112222121211121222112221121122122111121112122122211212111111111111111111111111111111111111", "positions_angstrom": [[4.548, 9.423, 6.088], [9.834, 3.473, 9.156], [1.286, 8.733, 8.697], [0.251, 2.208, 9.628], [9.804, 7.009, 17.652], [3.786, 0.14, 10.198], [8.358, 1.677, 8.258], [8.595, 7.397, 7.552], [8.01, 4.345, 7.363], [4.294, 6.606, 10.073], [7.079, 8.586, 5.598], [9.952, 0.999, 10.334], [4.397, 6.359, 8.475], [4.321, 5.8, 6.978], [3.864, 9.382, 11.236], [8.177, 10.215, 15.968], [9.179, 8.964, 9.814], [3.627, 5.317, 10.797], [8.672, 6.572, 11.672], [0.946, 1.65, 8.24], [9.358, 7.519, 9.012], [2.76, 8.645, 8.01], [5.956, 1.313, 9.493], [1.386, 3.015, 12.375], [8.089, 6.135, 5.372], [7.242, 4.876, 6.019], [8.442, 0.429, 14.552], [4.342, 1.539, 9.538], [10.112, 9.836, 12.279], [6.336, 0.711, 5.116], [3.466, 7.966, 10.491], [7.668, 7.784, 12.175], [6.229, 2.314, 7.156], [5.467, 6.783, 13.356], [1.958, 3.662, 17.381], [0.662, 1.818, 6.63], [0.393, 9.435, 6.022], [3.767, 2.085, 8.09], [6.037, 2.273, 5.558], [2.039, 2.406, 6.054], [8.977, 3.139, 7.827], [6.831, 1.205, 8.156], [10.19, 9.93, 10.672], [0.237, 0.528, 5.723], [6.647, 10.227, 7.535], [4.456, 2.57, 5.417], [3.451, 2.866, 6.673], [6.055, 7.645, 12.086], [1.895, 8.942, 5.581], [2.731, 8.872, 13.977], [9.952, 2.892, 6.544], [6.951, 3.549, 5.047], [3.434, 4.455, 6.955], [9.718, 8.455, 5.429], [8.378, 7.651, 5.964], [4.037, 2.731, 10.535], [1.182, 2.869, 10.785], [3.227, 8.516, 6.436], [10.179, 6.868, 12.19], [4.688, 6.784, 16.752], [0.536, 4.07, 13.315], [3.613, 6.975, 6.108], [2.874, 3.627, 12.637], [5.772, 6.81, 10.702], [6.135, 9.835, 6.038], [8.718, 6.445, 10.04], [0.512, 7.299, 8.874], [1.989, 7.322, 17.334], [0.296, 9.447, 7.636], [5.799, 5.492, 6.412], [4.072, 3.944, 11.568], [1.191, 9.546, 10.096], [1.447, 0.157, 23.424], [5.281, 8.911, 22.945], [1.126, 1.868, 19.434], [0.078, 0.161, 24.896], [1.033, 8.972, 19.204], [9.284, 1.906, 24.524], [1.446, 7.157, 23.422], [9.284, 8.905, 24.527], [3.842, 3.584, 20.941], [3.872, 0.114, 20.928], [3.897, 7.19, 21.038], [0.956, 5.413, 19.166], [5.327, 7.16, 24.903], [7.741, 7.195, 19.603], [8.138, 0.156, 24.952], [4.92, 5.348, 20.81], [2.558, 1.907, 23.14], [10.214, 5.421, 20.856], [6.364, 3.668, 21.306], [5.012, 3.379, 17.254], [0.079, 7.16, 24.897], [8.138, 3.657, 24.951], [4.031, 8.906, 24.528], [6.695, 7.157, 23.429], [3.017, 1.986, 15.377], [0.031, 5.413, 22.939], [5.364, 8.666, 17.332], [7.806, 1.907, 23.14], [3.456, 5.426, 19.293], [8.77, 8.976, 19.314], [7.641, 3.641, 19.641], [1.446, 3.657, 23.423], [5.023, 8.909, 20.797], [8.138, 7.156, 24.953], [5.327, 0.159, 24.901], [7.807, 5.408, 23.14], [7.446, 5.79, 15.443], [4.996, 1.889, 20.824], [7.809, 8.906, 23.14], [5.327, 3.659, 24.903], [4.03, 5.406, 24.529], [5.089, 4.818, 15.084], [1.161, 3.747, 21.213], [4.031, 1.906, 24.53], [10.222, 8.949, 20.843], [6.429, 7.198, 21.174], [0.032, 8.911, 22.94], [5.28, 5.412, 22.945], [7.674, 3.816, 17.537], [0.078, 3.658, 24.895], [2.886, 3.658, 24.951], [6.138, 5.224, 19.227], [6.345, 1.903, 19.38], [10.238, 1.958, 20.867], [9.188, 7.217, 21.129], [6.696, 0.156, 23.429], [6.424, 0.108, 21.256], [9.128, 0.21, 21.076], [8.884, 1.989, 19.305], [2.886, 0.157, 24.951], [2.455, 7.157, 19.545], [0.031, 1.912, 22.938], [2.56, 8.907, 23.137], [1.165, 0.076, 21.278], [9.283, 5.407, 24.525], [6.695, 3.657, 23.429], [5.28, 1.912, 22.945], [2.325, 3.647, 19.457], [10.494, 1.688, 15.609], [2.885, 7.157, 24.95], [2.327, 0.194, 19.55], [2.558, 5.407, 23.138], [1.101, 1.651, 13.188], [10.434, 0.238, 14.027], [9.123, 3.663, 21.155], [0.997, 9.024, 17.055], [7.991, 0.796, 17.142], [6.04, 5.061, 17.007], [2.093, 5.292, 15.259], [8.127, 5.261, 12.426], [8.491, 7.298, 16.189], [6.717, 4.681, 13.72], [8.66, 2.688, 16.175], [7.044, 7.072, 17.666], [1.425, 9.463, 14.799], [3.746, 8.753, 19.013], [4.018, 1.726, 17.046], [6.269, 9.051, 19.143], [2.951, 9.664, 12.578], [3.579, 1.859, 19.101], [5.454, 4.016, 12.336], [0.733, 5.619, 17.053], [10.3, 6.746, 15.21], [3.952, 6.422, 14.896], [10.128, 4.16, 16.204], [9.603, 9.344, 16.148], [7.103, 8.985, 16.019], [5.35, 9.104, 11.87], [8.689, 5.415, 19.489], [0.737, 6.088, 13.646], [1.453, 3.11, 15.402], [7.714, 0.292, 19.55], [2.142, 0.06, 17.47], [3.913, 8.592, 15.042], [1.208, 7.176, 21.191], [2.403, 7.289, 13.542], [7.571, 3.137, 14.663], [5.05, 0.054, 16.982]]}, "structure_after_r2SCAN": {"cell_angstrom": [10.5, 10.5, 30.0], "elements": "O O Si Si O O O O O Si O O O Si Si Si O O Si O Si O O Si O Si O Si O O O O O O O Si Si O Si O Si Si Si O O O Si Si O Si O O O O Si O O Si O O O O O O Si O O O O O Si O Hf O O O O Hf Hf Hf O O O O O Hf O Hf O Hf O O O O Hf Hf O O Hf O O O Hf Hf Hf O O O O Hf O O Hf O O Hf Hf O O O O O O O O Hf O Hf O O O O Hf O O O Hf Hf O Hf O O Hf O O Zr O Zr O Zr O O Zr Zr Zr O O O Zr O O O O Zr O Zr O O O O O Zr Zr Zr O O O O O O", "tags": "010111000101001111101011001110110110000000100001010000011011101101010011221212221111212121112222121211121222112221121122122111121112122122211212111111111111111111111111111111111111", "positions_angstrom": [[4.548, 9.423, 6.088], [9.826, 3.472, 9.159], [1.286, 8.733, 8.697], [0.254, 2.213, 9.614], [10.045, 7.188, 17.346], [3.826, 0.136, 10.126], [8.358, 1.677, 8.258], [8.595, 7.397, 7.552], [8.01, 4.345, 7.363], [4.354, 6.622, 10.063], [7.079, 8.586, 5.598], [9.972, 1.008, 10.347], [4.397, 6.359, 8.475], [4.321, 5.8, 6.978], [3.986, 9.41, 11.181], [8.263, 10.265, 15.756], [9.188, 8.969, 9.801], [3.673, 5.35, 10.806], [8.761, 6.545, 11.578], [0.946, 1.65, 8.24], [9.368, 7.529, 8.99], [2.76, 8.645, 8.01], [5.978, 1.344, 9.498], [1.447, 3.022, 12.285], [8.089, 6.135, 5.372], [7.242, 4.876, 6.019], [8.541, 0.612, 14.419], [4.364, 1.553, 9.519], [10.151, 9.801, 12.259], [6.336, 0.711, 5.116], [3.542, 7.985, 10.489], [7.779, 7.758, 12.121], [6.229, 2.314, 7.156], [5.554, 6.832, 13.251], [2.178, 3.688, 17.161], [0.662, 1.818, 6.63], [0.393, 9.435, 6.022], [3.767, 2.085, 8.09], [6.037, 2.273, 5.558], [2.039, 2.406, 6.054], [8.977, 3.139, 7.827], [6.831, 1.205, 8.156], [10.206, 9.93, 10.657], [0.237, 0.528, 5.723], [6.647, 10.227, 7.535], [4.456, 2.57, 5.417], [3.451, 2.866, 6.673], [6.165, 7.671, 11.992], [1.895, 8.942, 5.581], [2.893, 8.929, 13.909], [9.952, 2.892, 6.544], [6.951, 3.549, 5.047], [3.434, 4.455, 6.955], [9.718, 8.455, 5.429], [8.378, 7.651, 5.964], [4.036, 2.737, 10.511], [1.248, 2.885, 10.702], [3.227, 8.516, 6.436], [10.293, 6.856, 12.001], [4.871, 6.808, 16.606], [0.58, 4.083, 13.186], [3.613, 6.975, 6.108], [2.921, 3.654, 12.598], [5.855, 6.819, 10.626], [6.135, 9.835, 6.038], [8.718, 6.419, 9.957], [0.512, 7.299, 8.874], [2.177, 7.382, 17.066], [0.296, 9.447, 7.636], [5.799, 5.492, 6.412], [4.123, 3.956, 11.528], [1.207, 9.551, 10.087], [1.625, 0.232, 23.164], [5.46, 8.986, 22.685], [1.314, 1.941, 19.185], [0.256, 0.235, 24.637], [1.24, 8.99, 19.009], [9.462, 1.981, 24.264], [1.624, 7.232, 23.163], [9.462, 8.98, 24.267], [4.034, 3.644, 20.696], [4.054, 0.163, 20.67], [4.079, 7.268, 20.784], [1.15, 5.49, 18.903], [5.505, 7.235, 24.643], [7.93, 7.274, 19.356], [8.316, 0.231, 24.693], [5.102, 5.418, 20.566], [2.736, 1.982, 22.88], [10.409, 5.504, 20.597], [6.545, 3.749, 21.058], [5.194, 3.457, 17.089], [0.257, 7.234, 24.638], [8.316, 3.732, 24.691], [4.209, 8.98, 24.268], [6.873, 7.232, 23.169], [3.193, 2.033, 15.16], [0.209, 5.487, 22.68], [5.475, 8.749, 17.086], [7.984, 1.982, 22.881], [3.652, 5.483, 19.056], [8.98, 9.05, 19.05], [7.838, 3.727, 19.414], [1.624, 3.732, 23.164], [5.221, 8.977, 20.534], [8.316, 7.231, 24.694], [5.505, 0.234, 24.642], [7.985, 5.483, 22.88], [7.578, 5.847, 15.222], [5.184, 1.944, 20.571], [7.987, 8.981, 22.881], [5.505, 3.734, 24.643], [4.208, 5.481, 24.269], [5.209, 4.851, 14.933], [1.346, 3.828, 20.956], [4.209, 1.98, 24.27], [10.394, 9.029, 20.597], [6.616, 7.281, 20.928], [0.21, 8.986, 22.681], [5.458, 5.486, 22.686], [7.846, 3.876, 17.332], [0.256, 3.733, 24.636], [3.064, 3.732, 24.691], [6.351, 5.329, 19.008], [6.542, 1.983, 19.146], [10.418, 2.035, 20.603], [9.368, 7.294, 20.878], [6.874, 0.231, 23.17], [6.604, 0.173, 20.997], [9.304, 0.294, 20.81], [9.083, 2.079, 19.029], [3.064, 0.231, 24.692], [2.649, 7.214, 19.3], [0.209, 1.986, 22.678], [2.738, 8.982, 22.877], [1.337, 0.154, 21.023], [9.461, 5.482, 24.266], [6.873, 3.732, 23.169], [5.458, 1.987, 22.685], [2.528, 3.708, 19.225], [10.668, 1.716, 15.508], [3.063, 7.231, 24.69], [2.501, 0.258, 19.304], [2.737, 5.482, 22.879], [1.208, 1.648, 13.08], [10.54, 0.25, 13.959], [9.31, 3.745, 20.907], [1.094, 9.037, 16.874], [8.135, 0.773, 17.001], [6.231, 5.128, 16.815], [2.217, 5.312, 15.069], [8.249, 5.214, 12.298], [8.634, 7.362, 15.914], [6.835, 4.668, 13.586], [8.828, 2.693, 16.036], [7.272, 7.132, 17.421], [1.572, 9.495, 14.7], [3.947, 8.801, 18.742], [4.204, 1.823, 16.825], [6.465, 9.119, 18.876], [3.126, 9.748, 12.534], [3.765, 1.912, 18.88], [5.532, 4.01, 12.231], [0.886, 5.681, 16.815], [10.416, 6.728, 14.935], [4.08, 6.457, 14.788], [10.281, 4.187, 16.074], [9.716, 9.411, 15.813], [7.211, 9.031, 15.743], [5.501, 9.144, 11.745], [8.909, 5.503, 19.212], [0.916, 6.11, 13.419], [1.618, 3.136, 15.238], [7.899, 0.365, 19.279], [2.255, 0.08, 17.264], [4.078, 8.646, 14.975], [1.394, 7.214, 20.949], [2.566, 7.362, 13.437], [7.703, 3.182, 14.557], [5.218, 0.148, 16.764]]}, "run_times": ["melt and quench of 2 cells with the learned potential PET-MAD, 64 runs (180 atoms): 3,702 to 5,894 s each on 4 vCPUs (AMD EPYC, Intel Xeon).", "r²SCAN relaxation, 128 runs (180 atoms): 91 to 1,520 s each on 16 vCPUs (AMD EPYC, Intel Xeon).", "HSE06 single point, 4 runs (180 atoms): 464 to 622 s each on 16 vCPUs (AMD EPYC)."]}